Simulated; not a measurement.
{"formula": "CaIrO3", "space_group": "R-3c", "property": "relaxed structure and formation energy", "method": {"name": "r²SCAN", "program": "Our DFT code, and our DFT code for spin–orbit coupling, in r²SCAN's locally collinear form", "known_error": "On oxides and halides in our tests, it missed measured formation enthalpies by 0.07 eV per atom and volumes by 1% on average. Its competing phases and elements may have used any of our builds. Put on one zero, their energies agreed within 0.13 meV per atom in nine of ten, but about one magnetic run in fifty ended in another state."}, "notes": ["A learned potential took the relaxation's first steps, and DFT finished it. No distortion of lower symmetry was looked for, except any that an order of spins or orbitals brings, so the crystal may be unstable against one.", "The values with spin–orbit coupling rest on a further run, with no atom moved and the spins started along c. All the others leave it out. In our tests on six compounds, our DFT code and VASP differed by 0.01 eV per atom on average in the coupling's effect on the formation energy.", "The hull is built from a list of measured and predicted phases of these elements, in the same method. Most of those were relaxed by a learned potential and then loosely by DFT, which in a few left the potential's cell as it was.", "In our tests the cohesive energies of 22 transition metals missed by 0.4 eV per atom on average, and a compound carries its elements' errors in proportion.", "The states at the Fermi level are averaged over about 0.1 eV.", "The formation energy is relative to fcc Ca, fcc Ir and O₂ molecules.", "Without a U, r²SCAN can turn an insulating oxide or halide with moments into a metal.", "The magnetic orders were compared without spin–orbit coupling, which is strong on Ir, and can change which is lowest.", "r²SCAN can give a metal moments that are too large, or that the real one lacks, and can choose the wrong order."], "caution": "Some of these results are doubtful; see the notes after them.", "structure": {"cell": {"a": 5.583, "c": 12.789}, "sites": [["Ca", "6a", 0, 0, 0.25], ["Ir", "6b", 0, 0, 0], ["O", "18e", 0.4029, 0, 0.25]], "relaxed_in": "r²SCAN", "before_relaxation": {"source": "a calculated one from the Open Quantum Materials Database", "space_group": "R-3c", "cell": {"a": 5.577, "c": 12.917}, "sites": [["Ca", "6a", 0, 0, 0.25], ["Ir", "6b", 0, 0, 0], ["O", "18e", 0.4011, 0, 0.25]]}}, "values": {"formation_energy_eV_per_atom": -1.819, "energy_above_hull_meV_per_atom": 81, "cohesive_energy_eV_per_atom": 5.36, "band_gap_eV": 0.0, "states_at_fermi_level_per_eV_per_atom": 0.32, "unenhanced_sommerfeld_coefficient_mJ_per_K2_per_mol_of_atoms": 0.74, "density_g_per_cm3": 8.09, "volume_Å3_per_atom": 11.51, "magnetic_order": "ferromagnetic", "kind_of_order_is_decided_in_this_method": true, "net_moment_μB_per_formula_unit": 1.0, "formation_energy_with_spin_orbit_eV_per_atom": -1.849, "band_gap_with_spin_orbit_eV": 0.0, "states_at_fermi_level_with_spin_orbit_per_eV_per_atom": 0.25, "dimensions_of_bonding": 3, "is_polar": false, "nearest_neighbours_Å": {"Ir–O": 2.01, "Ca–O": 2.25}, "neighbours": {"Ca": "9 O (3 at 2.25 and 6 at 2.73 Å)", "Ir": "6 O at 2.01 Å [IrO₆ octahedron, angles 86 to 94°]", "O": "2 Ir at 2.01 Å (149° apart) and 3 Ca (1 at 2.25 and 2 at 2.73 Å)"}, "shortest_distances_of_other_pairs_Å": {"Ca–Ir": 3.2, "Ca–Ca": 3.86, "Ir–Ir": 3.86}, "lowest_mixture_of_other_formulas": [{"formula": "Ca5Ir3O12", "space_group": "P-62m", "share_of_atoms": 0.8, "formation_energy_eV_per_atom": -2.159, "structure_is_from": "OQMD"}, {"formula": "IrO2", "space_group": "P4_2/mnm", "share_of_atoms": 0.18, "formation_energy_eV_per_atom": -0.949, "structure_is_from": "the Materials Project"}, {"formula": "Ir", "share_of_atoms": 0.02}], "energy_above_that_mixture_meV_per_atom": 79}, "measured": ["Measured on CaIrO3 (post-perovskite, Cmcm): band gap 0.34 eV (resistivity).", "Measured on CaIrO3 (Cmcm): saturation moment per atom 0.008 μB (polycrystal, 5 K, SQUID magnetometry).", "Measured on CaIrO3 (Cmcm): volume 11.34 Å³/atom (298 K, diffraction).", "Measured on CaIrO3 (Cmcm): volume 11.29 Å³/atom (2 K, diffraction).", "Measured on CaIrO3 (Cmcm): volume 11.34 Å³/atom (diffraction)."], "notes_on_the_results": {"notes": ["Through its 9 O, Ca shares faces with 2 Ir, edges with 6 Ca and 6 Ir, and corners with 6 Ca. Through its 6 O, Ir shares faces with 2 Ca, edges with 6 Ca, and corners with 6 Ir (Ir–O–Ir 149°).", "The crystal lies 81 meV per atom above another structure of this formula, a measured one (COD 9010357) in space group Cmcm. That structure has a formation energy of −1.900 eV per atom and 11.3 Å³ per atom, and is listed with 10 atoms in its primitive cell. On its own mesh of k-points, that structure's gap is zero in r²SCAN (a full calculation may find another magnetic order, and a gap that differs by about 1 eV).", "The Ir ions lie on a symmetry axis and, by a rough count from the net moment, may have their d level partly filled, and no run started from a Jahn–Teller distortion that alternates from ion to ion. So r²SCAN could have missed a gap that needs such a distortion, or an order of the orbitals or charges.", "Spin–orbit coupling takes its largest spin moment from 0.47 to 0.25 μB.", "The run with the coupling was started afresh, and also from larger moments. The starts ended within 0.1 meV per atom of each other, and the first is given.", "With spin–orbit coupling, Ir's spin density can point many ways within each atom, and r²SCAN has no unique form for that. The run with it takes the locally collinear form, which follows the spin's direction at each point. The gap and Ir's spin can depend strongly on that choice, and on the code. The projected form, which is our DFT code's default and takes only the spin along one axis, tends to give narrower gaps, and the multicollinear form wider ones. None is known to be the most accurate. We haven't tested this form's energies or densities of states against another code."]}, "run_times": {"relaxation_and_ground_state": ["The learned potential PET-MAD, first guess at the structure, which DFT may not use (10 atoms): 31 s on 4 vCPUs (AMD EPYC).", "Our DFT code, r²SCAN single point, 6 runs: from 7 s (10 atoms, 80 k-points, spin-polarised) to 19 s (10 atoms, 6×6×6 k-mesh, spin-polarised, light settings) on 4 vCPUs (AMD EPYC), summing to 72 s.", "Our DFT code, r²SCAN single point, 8 runs (spin-polarised): from 9 s (20 atoms, 108 k-points, light settings) to 67 s (40 atoms, 256 k-points) on 16 vCPUs (AMD EPYC), summing to 2.9 min.", "Our DFT code, r²SCAN relaxation, 4 runs (spin-polarised): from 10 s (10 atoms, 7×7×7 k-mesh, 5 steps) to 2.3 min (40 atoms, 256 k-points, 7 steps) on 16 vCPUs (AMD EPYC), summing to 4.5 min.", "Our DFT code, r²SCAN single point with band energies, 2 runs (10 atoms, 1,024 k-points, spin-polarised): 11 s (bands at 14 k-points) and 16 s (bands at 189 k-points) on 16 vCPUs (AMD EPYC).", "Our DFT code, r²SCAN single point (10 atoms, 243 k-points, with the density of states on a finer mesh, spin-polarised): 2.0 min on 4 vCPUs (Intel Xeon).", "Our DFT code, r²SCAN+SOC single point, 2 runs (10 atoms, 243 k-points, with the density of states on a finer mesh): 2.1 to 3.8 min each on 4 vCPUs (Intel Xeon).", "Together these used 2.7 vCPU-hours."]}}